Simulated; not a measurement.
{"formula": "Au4InSi", "space_group": "P-1", "property": "plasma frequency and Fermi velocity", "method": {"name": "r²SCAN", "program": "The DFT code and BoltzTraP2 26.3.1", "known_error": "In our tests on 28 metals, its plasma frequencies missed the measured ones by 13% in the median and were mostly too high, most of all in the magnets Fe and FeSn, at 1.7 and 2.6 times the measured."}, "notes": ["BoltzTraP2 interpolated the bands from 3588 irreducible k-points. The sums over the Fermi surface are at 300 K, without spin–orbit coupling. The plasma frequency is Drude's, unscreened. All electrons are taken to have one mean free path λ, which isn't calculated. Correlations that make electrons heavier are left out."], "caution": "The crystal's structure or ground state is in some doubt; see the notes after the results.", "structure": {"cell": {"a": 4.732, "b": 7.537, "c": 7.073, "alpha": 100.05, "beta": 104.34, "gamma": 98.81}, "sites": [["Au", "2i", 0.2462, 0.4175, 0.0711], ["Au", "2i", 0.0755, 1.0648, 0.813], ["Au", "2i", 0.1354, 0.428, 0.6644], ["Au", "2i", 0.5179, 0.1545, 0.2614], ["In", "2i", 0.4253, 0.7839, 0.3043], ["Si", "2i", -0.0645, 0.7298, 0.6863]], "relaxed_in": "r²SCAN", "starting_structure": "a calculated one from the Alexandria database"}, "values": {"plasma_frequency_eV": 4.64, "rms_fermi_velocity_1e5_m_per_s": 7.82, "resistivity_times_mean_free_path_1e-16_ohm_m2": 19.2, "lowest_plasma_frequency_eV": 3.84, "highest_plasma_frequency_eV": 5.22, "resistivity_times_mean_free_path_along_best_axis_1e-16_ohm_m2": 15.6, "resistivity_times_mean_free_path_along_worst_axis_1e-16_ohm_m2": 26.3}, "ground_state": {"method": "r²SCAN", "program": "dft", "energy_above_hull_meV_per_atom": 7, "magnetic_order": "none"}, "notes_on_the_results": {"notes": ["The plasma frequency is 5.22 eV at 17° from [110], 4.77 at 15° from [1−10] and 3.84 at 12° from the normal to the ab plane, with a root mean square of 4.64. On their own k-mesh, these sums have 0.26 states per eV and atom at the Fermi level.", "The resistivity times λ is 15.6 × 10⁻¹⁶ Ω m² at 10° from [110], 18.3 at 22° from [1−10] and 26.3 at 13° from the normal to the ab plane, with a harmonic mean of 19.2.", "The remaining notes are on the crystal's structure and ground state.", "The crystal's relaxation moved far from the starting structure."]}, "run_times": {"this_property": ["r²SCAN single point with band energies, 11 runs (12 atoms, 240 k-points): from 13 s (bands at 176 k-points) to 73 s (bands at 450 k-points) on 16 vCPUs, summing to 8.4 min.", "BoltzTraP2, band interpolation and Boltzmann transport, 3 runs (12 atoms, 6 bands): from 9 s (176 irreducible k-points) to 12 s (450 irreducible k-points) on 4 vCPUs (AMD EPYC), summing to 31 s.", "BoltzTraP2, band interpolation and Boltzmann transport (12 atoms, 6 bands, 3,588 irreducible k-points): 45 s on 32 vCPUs (AMD EPYC).", "Together these used 2.7 vCPU-hours."]}}